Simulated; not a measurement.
{"formula": "AlF3", "space_group": "Im-3", "property": "electronic permittivity and Born charges", "method": {"name": "HSE06 perturbation theory, with the ions held, on the structure from r²SCAN", "program": "dft", "known_error": "In our tests of HSE06 on 19 crystals without moments, the electronic permittivity was typically 2% from the measured one, and at worst 35% too low."}, "notes": ["The indices and the reflectance, at normal incidence, hold well below the gap and above the vibrations, and the polarisability is by Clausius and Mossotti's relation.", "Tensors have x along a and y in the plane of a and b, and a Born tensor is that of the atom at its site's listed position, with a row for each direction of the field.", "The structure's stability wasn't tested in HSE06.", "The remaining notes are on the crystal's structure and ground state.", "The gap of a halide in r²SCAN is typically 25 to 35% too narrow, by our tests."], "values": {"electronic_permittivity": 1.88, "refractive_index": 1.37, "principal_refractive_indices": [1.372, 1.372, 1.372], "birefringence": 0.0, "reflectance_below_the_gap": 0.025, "electronic_polarisability_Å3_per_formula_unit": 2.39, "electronic_permittivity_tensor": [[1.88, 0, 0], [0, 1.88, 0], [0, 0, 1.88]], "born_charges_e": [{"site": "Al", "mean": 2.99, "tensor": [[2.99, 0.07, -0.07], [-0.07, 2.99, 0.07], [0.07, -0.07, 2.99]]}, {"site": "F", "mean": -1.0, "tensor": [[-1.57, 0, 0], [0, -0.71, 0], [0, 0.02, -0.7]]}]}, "measured": ["Measured on AlF3 (triclinic): refractive index 1.38 (at 589 nm).", "Measured on AlF3 (R-3c): refractive index 1.38 (average index)."], "structure": {"cell": {"a": 7.064}, "sites": [["Al", "8c", 0.25, 0.25, 0.25], ["F", "24g", 0, 0.2125, 0.2829]], "relaxed_in": "r²SCAN", "starting_structure": "a calculated one from the Open Quantum Materials Database"}, "ground_state": {"method": "r²SCAN", "program": "dft", "energy_above_hull_meV_per_atom": 0, "magnetic_order": "none"}, "run_times": {"this_property": ["HSE06 single point (16 atoms, 3×3×3 k-mesh): 4 s on 16 vCPUs (AMD EPYC).", "HSE06 DFPT permittivity and Born charges with their ground state (16 atoms, 3×3×3 k-mesh, further k-points of its own for the field's response): 50 s on 16 vCPUs (Intel Xeon).", "Together these used 14 vCPU-minutes."]}}